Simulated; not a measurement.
{"formula": "CaZn3F8", "space_group": "Cm", "property": "surface energy and band edges", "of": {"face": "(1 0 0)", "terminations": ["2 F, with Zn at 0.16 Å beneath it as cut", "2 F, with Zn at 0.43 Å and F at 1.70 Å beneath it as cut"]}, "method": {"name": "r²SCAN on a slab", "program": "dft"}, "notes": ["The cut breaks 7.9 Zn–F (1.98 to 2.21 Å) and 3.9 Ca–F (2.37 Å) bonds per nm², for the two new faces together.", "The slab's two sides differ, so its energy and stress are their means, and any pair of numbers is in the order of the terminations.", "The slab is bare and stoichiometric. A learned potential (PET-OMat) chose its cut.", "The remaining notes are on the crystal's structure and ground state.", "The gap of a halide in r²SCAN is typically 25 to 35% too narrow, by our tests."], "caution": "Some of these results are doubtful; see the notes after them.", "values": {"mean_surface_energy_J_per_m2": null, "ionisation_energy_eV": null, "electron_affinity_eV": null}, "structure": {"cell": {"a": 12.441, "b": 3.9, "c": 6.498, "beta": 95.26}, "sites": [["Ca", "2a", 0, 0, 0], ["Zn", "2a", 0.1715, 0, 0.5673], ["Zn", "2a", 0.282, 0, 0.1366], ["Zn", "2a", 0.4728, 0, 0.5203], ["F", "2a", 0.1365, 0, 0.2487], ["F", "2a", 0.1794, 0, 0.8729], ["F", "2a", 0.3141, 0, 0.462], ["F", "2a", 0.4589, 0, 0.2098], ["F", "2a", 0.4603, 0, 0.8263], ["F", "2a", 0.6403, 0, 0.5563], ["F", "2a", 0.819, 0, 0.0864], ["F", "2a", 0.9989, 0, 0.5697]], "relaxed_in": "r²SCAN", "starting_structure": "a calculated one from the Alexandria database", "slab": {"atoms": 36, "thickness_A": 18.6, "surface_cell": {"a": 3.9, "b": 6.5, "gamma": 90.0}}}, "ground_state": {"method": "r²SCAN", "program": "dft", "energy_above_hull_meV_per_atom": 58, "magnetic_order": "none"}, "notes_on_the_results": {"notes": ["As cut, the slab has an electric field inside, from a polar cut or from charge that passes between its sides, and it wasn't relaxed. Another termination of this face needn't have one. Such a field tilts a slab's levels, and makes its energy depend on its thickness. So its figures are unreliable, and none is given as a value."], "on_the_method": {"known_error": "None applies, since it gives no value."}}, "run_times": {"this_property": ["The learned potential PET-OMat, first guess at the structure, which DFT may not use (12 atoms): 9 s on 4 vCPUs (Intel Xeon).", "The learned potential PET-OMat, screening and relaxations of candidate slabs, 5 runs (at most 128 atoms): from 84 s (1 face) to 7.2 min (13 faces) on 16 vCPUs (AMD EPYC), summing to 16 min.", "r²SCAN relaxation in a fixed cell, 2 runs (6 k-points, cell with vacuum): 62 s (108 atoms, 6 steps) and 84 s (72 atoms, 13 steps) on 16 vCPUs (Intel Xeon).", "r²SCAN single point, 20 runs: from 10 s (24 atoms, 48 k-points) to 6.4 min (72 atoms, 63 k-points, cell with vacuum) on 16 vCPUs (Intel Xeon), summing to 35 min.", "r²SCAN single point, 6 runs: from 16 s (12 atoms, 96 k-points) to 47 s (72 atoms, 2 k-points, cell with vacuum) on 4 vCPUs (Intel Xeon), summing to 2.6 min.", "r²SCAN single point with band energies (108 atoms, 8 k-points, bands at 17 k-points, cell with vacuum): 3.0 min on 16 vCPUs (Intel Xeon).", "r²SCAN single point with band energies, 2 runs (12 atoms, bands at 1 k-point): 9 s (36 k-points) and 11 s (48 k-points) on 4 vCPUs (Intel Xeon).", "HSE06 single point with band energies (12 atoms, 36 k-points, bands at 3 k-points): 18 s on 16 vCPUs (Intel Xeon).", "HSE06 single point (72 atoms, 2 k-points, cell with vacuum): 52 s on 16 vCPUs (Intel Xeon).", "Together these used 15 vCPU-hours.", "These runs were for 7 cuts of its faces together."]}}